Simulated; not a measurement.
{"formula": "YMg7Zn5", "space_group": "Imm2", "property": "plasma frequency and Fermi velocity", "method": {"name": "r²SCAN", "program": "The DFT code and BoltzTraP2 26.3.1", "known_error": "In our tests on 28 metals, its plasma frequencies missed the measured ones by 13% in the median and were mostly too high, most of all in the magnets Fe and FeSn, at 1.7 and 2.6 times the measured."}, "notes": ["BoltzTraP2 interpolated the bands from 2702 irreducible k-points. The sums over the Fermi surface are at 300 K, without spin–orbit coupling. The plasma frequency is Drude's, unscreened. All electrons are taken to have one mean free path λ, which isn't calculated. Correlations that make electrons heavier are left out."], "values": {"plasma_frequency_eV": 4.65, "rms_fermi_velocity_1e5_m_per_s": 7.55, "resistivity_times_mean_free_path_1e-16_ohm_m2": 18.8, "lowest_plasma_frequency_eV": 3.97, "highest_plasma_frequency_eV": 5.77, "resistivity_times_mean_free_path_along_best_axis_1e-16_ohm_m2": 13.3, "resistivity_times_mean_free_path_along_worst_axis_1e-16_ohm_m2": 24.1}, "structure": {"cell": {"a": 5.395, "b": 9.5, "c": 9.617}, "sites": [["Y", "2a", 0, 0, 0], ["Mg", "2a", 0, 0, 0.3405], ["Mg", "2a", 0, 0, 0.647], ["Mg", "2b", 0, 0.5, 0.2733], ["Mg", "4d", 0, 0.2949, 0.4966], ["Mg", "4d", 0, 0.3472, 0.9903], ["Zn", "2b", 0, 0.5, 0.709], ["Zn", "8e", 0.2502, 0.2439, 0.2439]], "relaxed_in": "r²SCAN", "starting_structure": "a calculated one from the Alexandria database"}, "ground_state": {"method": "r²SCAN", "program": "dft", "energy_above_hull_meV_per_atom": 11, "magnetic_order": "none"}, "notes_on_the_results": {"notes": ["The plasma frequency is 5.77 eV along a, 3.98 along b and 3.97 along c, with a root mean square of 4.65. On their own k-mesh, these sums have 0.27 states per eV and atom at the Fermi level.", "The resistivity times λ is 13.3 × 10⁻¹⁶ Ω m² along a, 23.3 along b and 24.1 along c, with a harmonic mean of 18.8."]}, "run_times": {"this_property": ["r²SCAN single point with band energies, 10 runs (13 atoms, 160 k-points): from 11 s (bands at 59 k-points) to 67 s (bands at 1,351 k-points) on 16 vCPUs (AMD EPYC), summing to 6.4 min.", "BoltzTraP2, band interpolation and Boltzmann transport, 5 runs (13 atoms, 6 bands): from 5 s (59 irreducible k-points) to 42 s (2,702 irreducible k-points) on 4 vCPUs (AMD EPYC), summing to 73 s.", "Together these used 1.8 vCPU-hours."]}}